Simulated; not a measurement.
{"formula": "BaPtGeO6", "space_group": "P312", "property": "electric field gradients and quadrupole couplings", "method": {"name": "r²SCAN", "program": "dft", "known_error": "In our tests on 74 crystals, none a known magnet or with a U, 83 quadrupole couplings lay typically 10% from the measured ones, but small ones can be far off, and in four salts with nearly degenerate d orbitals Fe's Mössbauer splittings were mostly 1.6 to 3 times too large."}, "notes": ["The gradients are for atoms at rest. Vzz is the tensor's principal value of largest size. A coupling is the size of eQVzz/h, for the isotope's tabulated quadrupole moment Q (Stone, IAEA, INDC(NDS)-0833, 2021).", "Spin–orbit coupling is left out, which can move the gradients at and beside Pt. In our tests it moved some heavy elements' by next to nothing, and Bi's in Bi₂Se₃ by over half.", "The gradients are those of the magnetic state, whose order, uneven filling of the orbitals or slight distortion can give a site a gradient or an asymmetry that the structure's symmetry forbids. Where it makes a site's atoms differ, the largest is given. An NQR line leaves out the hyperfine field of that order, which would split it.", "The remaining notes are on the crystal's structure and ground state.", "The magnetic orders were compared without spin–orbit coupling, which is strong on Pt, and can change which is lowest.", "r²SCAN can choose the wrong magnetic order, or give one to a crystal that really has none."], "caution": "The crystal's structure or ground state is in some doubt; see the notes after the results.", "values": {"sites": {"Ba": {"Vzz_1e21_V_per_m2": -13.0, "asymmetry": 0.0, "isotope": "137Ba", "quadrupole_coupling_size_MHz": 74.3, "highest_NQR_line_MHz": 37.2}, "Pt": {"Vzz_1e21_V_per_m2": null}, "Ge": {"Vzz_1e21_V_per_m2": 1.72, "asymmetry": 0.0, "isotope": "73Ge", "quadrupole_coupling_size_MHz": 8.15, "highest_NQR_line_MHz": 1.36}, "O": {"Vzz_1e21_V_per_m2": 9.6, "asymmetry": 0.39, "Vzz_axis": "at 65° to its shortest bond (to Ge)", "isotope": "17O", "quadrupole_coupling_size_MHz": 5.94, "highest_NQR_line_MHz": 1.73}}}, "structure": {"cell": {"a": 5.116, "c": 5.823}, "sites": [["Ba", "1a", 0, 0, 0], ["Pt", "1d", "1/3", "2/3", 0.5], ["Ge", "1f", "2/3", "1/3", 0.5], ["O", "6l", 0.3864, 0.0074, 0.6849]], "relaxed_in": "r²SCAN", "starting_structure": "a calculated one from the Alexandria database"}, "ground_state": {"method": "r²SCAN", "program": "dft", "energy_above_hull_meV_per_atom": 101, "magnetic_order": "antiferromagnetic"}, "notes_on_the_results": {"notes": ["In 10²¹ V/m², Vzz comes out as −19.1 (asymmetry 0.00) at Pt. That isn't given as a value, since it's what is left of large parts that cancel, on which our codes have disagreed.", "By Löwdin's projections, O's p orbital along the axis of Vzz holds 1.48 electrons, and the two across it 1.70 each on average. These counts move charge from anions to cations, so they compare only between sites with like neighbours, and to about 0.03 electron. In our tests such counts followed large changes of a gradient, but not always those of about 10%.", "The remaining notes are on the crystal's structure and ground state.", "Without a U, the gap in r²SCAN of a compound with moments on an open d shell can be several times too narrow.", "By the formula's charges, its Pt has four 5d electrons, and in an octahedron spin–orbit coupling usually leaves such an ion with no moment (J = 0). So the real crystal may well have no moments on Pt, and no order of them. In our tests K₂OsBr₆ and Ba₂YIrO₆ kept their moments even with the coupling, though both are really non-magnetic (Warzanowski et al., doi:10.1103/PhysRevB.108.125120, 2023; and Hammerath et al., arXiv:1707.06027, 2017)."]}, "run_times": {"this_property": ["r²SCAN single point with electric field gradients (18 atoms, 500 k-points, spin-polarised): 24 s on 16 vCPUs (AMD EPYC).", "r²SCAN single point (18 atoms, 500 k-points, spin-polarised): 35 s on 16 vCPUs (AMD EPYC).", "Together these used 16 vCPU-minutes."]}}